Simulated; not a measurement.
{"formula": "Cs2Y2NpSe6", "space_group": "C2/m", "property": "relaxed structure and formation energy", "method": {"name": "r²SCAN+rVV10", "program": "dft", "known_error": "On compounds of Pa to Cm in our tests, with or without rVV10, it missed over 50 measured formation enthalpies by 0.07 to 0.08 eV per atom and 147 volumes by 2.2% on average."}, "notes": ["A learned potential took the relaxation's first steps, and DFT finished it. No distortion of lower symmetry was looked for, except any that an order of spins or orbitals brings, so the crystal may be unstable against one.", "The values with spin–orbit coupling rest on a further run, with no atom moved and the spins started along c. All the others leave it out. With Pa to Cm we haven't tested the coupling's effect on the formation energy against measurement, and it can differ much between functionals and between programs.", "The hull is built from a list of measured and predicted phases of these elements, in the same method. Most of those were relaxed by a learned potential and then loosely by DFT, which in a few left the potential's cell as it was.", "In our tests the cohesive energies of 22 transition metals missed by 0.4 eV per atom on average, and a compound carries its elements' errors in proportion.", "In our tests the cohesive energies of Th to Cm missed by up to 1 eV per atom.", "A label such as Se1 counts that element's sites, in the structure's order.", "The formation energy is relative to bcc Cs, hcp Y (ferromagnetic in r²SCAN+rVV10, unlike the real metal; the moments lower that metal by about 40 meV per Y atom), α-Np and trigonal Se.", "Our list of phases has no other structure of this formula, so none was compared.", "A partly filled 5f shell has several states in r²SCAN, and a calculation can end in one that is up to 0.1 eV per atom above the lowest, with another gap and another ranking of the magnetic orders.", "The moments on neptunium are the spins alone, without the orbital moment, which opposes the spin and is usually as large or larger. The real moments on neptunium, and their order, may be quite different, or they may vanish.", "Neptunium has no stable isotope, so this crystal is radioactive.", "With spin–orbit coupling a gap in r²SCAN+rVV10 is usually too narrow, so it needn't be nearer the real one than the gap without.", "r²SCAN+rVV10 can choose the wrong magnetic order, or give one to a crystal that really has none."], "caution": "Some of these results are doubtful; see the notes after them.", "values": {"formation_energy_eV_per_atom": -1.937, "energy_above_hull_meV_per_atom": 0, "cohesive_energy_eV_per_atom": 4.79, "band_gap_eV": 1.48, "gap_is_direct": true, "least_direct_gap_eV": 1.48, "density_g_per_cm3": 5.05, "volume_Å3_per_atom": 34.54, "magnetic_order": "antiferromagnetic", "kind_of_order_is_decided_in_this_method": true, "net_moment_μB_per_formula_unit": 0.0, "formation_energy_with_spin_orbit_eV_per_atom": -1.934, "band_gap_with_spin_orbit_eV": 1.29, "dimensions_of_bonding": 3, "is_polar": false, "nearest_neighbours_Å": {"Np–Se": 2.83, "Y–Se": 2.87, "Cs–Se": 3.59}, "neighbours": {"Cs": "6 Se (4 at 3.59 and 2 at 3.60 Å)", "Y": "6 Se (4 at 2.87 and 2 at 2.88 Å) [YSe₆ octahedron, angles 86 to 93°]", "Np": "6 Se (4 at 2.83 and 2 at 2.84 Å) [NpSe₆ octahedron]", "Se1": "1 Np at 2.84 Å, 2 Y at 2.87 Å and 2 Cs at 3.59 Å", "Se2": "1 Np at 2.83 Å, 2 Y at 2.87 and 2.88 Å and 2 Cs at 3.59 and 3.60 Å"}, "lowest_mixture_of_other_formulas": [{"formula": "Cs3Y3NpSe8", "space_group": "R-3m", "share_of_atoms": 0.909, "formation_energy_eV_per_atom": -1.965, "structure_is_from": "Alexandria"}, {"formula": "NpSe2", "space_group": "Pbcm", "share_of_atoms": 0.091, "formation_energy_eV_per_atom": -1.643, "structure_is_by_analogy": true}], "energy_above_that_mixture_meV_per_atom": -2}, "structure": {"cell": {"a": 7.192, "b": 12.459, "c": 8.826, "beta": 106.1}, "sites": [["Cs", "4g", 0, 0.1686, 0], ["Y", "4h", 0, 0.3332, 0.5], ["Np", "2c", 0, 0, 0.5], ["Se", "4i", 0.2671, 0, 0.3163], ["Se", "8j", 0.2274, 0.1643, 0.684]], "relaxed_in": "r²SCAN+rVV10", "before_relaxation": {"source": "a calculated one from the Alexandria database", "space_group": "C2/m", "cell": {"a": 7.267, "b": 12.574, "c": 8.938, "beta": 106.13}, "sites": [["Cs", "4g", 0, 0.1689, 0], ["Y", "4h", 0, 0.3332, 0.5], ["Np", "2c", 0, 0, 0.5], ["Se", "4i", 0.2661, 0, 0.3183], ["Se", "8j", 0.2263, 0.1641, 0.6821]]}}, "notes_on_the_results": {"notes": ["Through its 6 Se, Y shares edges with 3 Y and 3 Np. Through its 6 Se, Np shares edges with 6 Y. That count leaves out Cs.", "The relaxed crystal is itself among the listed phases, one from Alexandria.", "The spins lie 7.2 Å or more apart and hardly couple, so they would be paramagnetic at all but the lowest temperatures.", "Its gap is called direct or indirect in the zone of the magnetic cell, which is twice as large as the crystal's primitive cell and folds its bands. r²SCAN puts the filled 5f levels of neptunium too high and the empty ones too low, so the real gap may be much wider than r²SCAN's.", "Its band edges weren't searched for again with spin–orbit coupling, so its gap with that may be too wide."]}, "run_times": {"relaxation_and_ground_state": ["The learned potential PET-OMat, first guess at the structure, which DFT may not use (11 atoms): 10 s on 4 vCPUs (AMD EPYC).", "r²SCAN+rVV10 single point, 6 runs (11 atoms, spin-polarised): from 53 s (18 k-points, light settings) to 2.2 min (24 k-points) on 4 vCPUs (Intel Xeon), summing to 7.1 min.", "r²SCAN+rVV10 single point, 7 runs (spin-polarised): from 34 s (11 atoms, 96 k-points) to 93 s (22 atoms, 48 k-points) on 16 vCPUs, summing to 6.7 min.", "r²SCAN+rVV10 relaxation (11 atoms, 24 k-points, spin-polarised, 5 steps): 95 s on 16 vCPUs (Intel Xeon).", "r²SCAN+rVV10 single point with band energies, 4 runs (22 atoms, spin-polarised): from 71 s (8 k-points, bands at 11 k-points) to 3.5 min (48 k-points, bands at 61 k-points) on 16 vCPUs, summing to 11 min.", "r²SCAN+rVV10+SOC single point with band energies (22 atoms, 8 k-points, bands at 11 k-points): 6.8 min on 16 vCPUs (AMD EPYC).", "Together these used 7.5 vCPU-hours."]}}